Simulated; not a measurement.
{"material": "TiN(001) on B-ended Ta₂B(001) (CuAl₂ structure)", "family": "metal films on borides", "design": {"metal": "TiN(001)", "substrate": "Ta2B(001):B"}, "interface": "TiN(001) on B-ended Ta₂B(001) (CuAl₂ structure)", "metal_structure": "rock salt", "model": "A clean film on a clean face, at 0 K. It is strained to a common cell with at least six of its atoms to a layer, and never to a smaller one or a multiple of that, even where the two lattices match, so it usually meets the face at many different sites. The work of adhesion is the work to part them, or twice the metal's surface energy if that is less. The contact angle follows from it by the Young–Dupré equation.", "method": "r²SCAN+rVV10 with PAW at 450 eV, in the DFT code. The learned potential PET-MAD searched for the face's reconstruction and the film's placing, and DFT relaxed the lowest that it found, with the ceramic's lower half held and the film's outer layers rigid. There is no dipole correction. The metal's surface energy is for the film's own strain, by r²SCAN+rVV10, with its own PAW datasets and a smooth cutoff centred on 510 eV. The crystal was strained in the plane as the film is, and its planes' spacing was relaxed. A slab of eight such planes, with one cell in the plane and so no room to reconstruct, was relaxed, and counted from that crystal. With no strain that method gives 1.77 J/m², against 1.78 at 450 eV in the DFT code. Each material's crystal, the ceramic's surface energy and an insulator's band edges were calculated once beforehand, and aren't among this design's timed runs. The crystals and edges are from the DFT code, and a surface energy whose method isn't given above is from the DFT code.", "check_against_measurements": {"summary": "The work of adhesion was compared with published wetting, mostly read at second hand (Samsonov 1973, Passerone 2006 and 2007, and others). Nearly all is of liquid drops, whose works were divided by 0.78, the median ratio of the liquids' measured tensions to the calculated surface energies. On 18 pairs, changes were 1.21 J/m² off, against 1.36 for predicting none. All 18 were calculated to wet fully, though 13 were measured at over 90°, perhaps on oxidised faces. Each value is then twice the metal's surface energy, whatever the substrate. With one disputed pair, Cu on TiB₂, the method is no better than predicting no change. The height is unchecked. Those pairs are all on TiB₂, ZrB₂ and HfB₂, so the other borides are unchecked, as are films of Sb, Bi and compounds.", "properties": {"work of adhesion": {"bar": "missed, with an error in a change of 1.21 J/m² where at most 0.45 was allowed, and 55% of signs right where 80% were needed", "least_change_taken_as_resolved": "1.3 J/m²"}}}, "warnings": ["This face's ending names its highest atoms, or an ionic crystal's highest cation, which needn't make up its whole outer plane.", "The film is perfectly ordered, and none of its elements is let gather at a face. Its contact angle is only formal."], "caution": "Some of these results are doubtful; see the notes after them.", "work_of_adhesion_J_per_m2": 2.85, "work_to_part_J_per_m2": 2.85, "work_to_part_before_sides_relax_J_per_m2": 4.0, "work_to_part_by_PET_MAD_J_per_m2": 1.97, "given_back_as_sides_relax_J_per_m2": {"film": 0.84, "ceramic": 0.32}, "contact_angle_degrees": 37, "metal_surface_energy_J_per_m2": 1.58, "ceramic_surface_energy_mean_of_both_faces_J_per_m2": 3.34, "first_layer_above_highest_ceramic_atom_angstrom": 2.27, "first_layer_to_nearest_ceramic_atom": {"N–Ta": {"least_angstrom": 2.81, "mean_angstrom": 2.81, "film_atoms": 4, "film_atoms_near_the_least": 4, "near_means_within_angstrom": 0.35}, "N–B": {"least_angstrom": 3.11, "mean_angstrom": 3.11, "film_atoms": 4, "film_atoms_near_the_least": 4, "near_means_within_angstrom": 0.35}, "Ti–Ta": {"least_angstrom": 3.06, "mean_angstrom": 3.15, "film_atoms": 4, "film_atoms_near_the_least": 4, "near_means_within_angstrom": 0.35}, "Ti–B": {"least_angstrom": 2.06, "mean_angstrom": 2.88, "film_atoms": 4, "film_atoms_near_the_least": 2, "near_means_within_angstrom": 0.35}}, "in_the_top_angstrom_of_a_cell_of_the_bare_face": "2 B and 4 Ta", "area_angstrom2": 33.4, "film_principal_strains": [-0.0335, -0.0335], "angle_as_laid_between_film_shortest_in_plane_bond_and_face_shortest_repeat_degrees": 45.0, "k_mesh": [5, 5, 1], "crystals": ["Ta₂B is indexed in I4/mcm, with a = 5.775 Å, c = 4.853 Å, as DFT relaxed it. It started from the Crystallography Open Database's entry 1511330, which PET-MAD relaxed first."], "structure_relaxed_by_PET_MAD": {"cell_angstrom": [[5.775, 0.0, 0.0], [0.0, 5.775, 0.0], [0.0, 0.0, 27.394]], "elements": ["Ta", "Ta", "Ta", "Ta", "B", "B", "Ta", "Ta", "Ta", "Ta", "B", "B", "Ta", "Ta", "Ta", "Ta", "B", "B", "Ta", "Ta", "Ta", "Ta", "B", "B", "Ti", "Ti", "Ti", "Ti", "N", "N", "N", "N", "Ti", "Ti", "Ti", "Ti", "N", "N", "N", "N", "Ti", "Ti", "Ti", "Ti", "N", "N", "N", "N", "Ti", "Ti", "Ti", "Ti", "N", "N", "N", "N"], "positions_angstrom": [[4.829, 1.934, 5.5], [0.947, 3.842, 5.5], [1.934, 0.948, 5.5], [3.841, 4.83, 5.501], [2.888, 2.888, 6.632], [0.0, 0.001, 6.638], [1.92, 4.808, 7.89], [4.807, 3.856, 7.889], [3.855, 0.968, 7.889], [0.968, 1.92, 7.89], [0.0, 0.0, 9.082], [2.888, 2.888, 9.082], [4.813, 1.926, 10.338], [0.963, 3.85, 10.337], [1.925, 0.962, 10.337], [3.85, 4.812, 10.338], [2.889, 2.884, 11.491], [5.775, 0.0, 11.49], [1.902, 4.792, 12.84], [4.787, 3.875, 12.846], [3.878, 0.994, 12.854], [0.99, 1.898, 12.852], [5.776, -0.005, 13.179], [2.885, 2.891, 13.18], [5.767, 5.769, 15.249], [5.766, 8.658, 15.517], [8.653, 5.77, 15.517], [8.655, 8.659, 15.25], [7.234, 4.349, 15.486], [7.187, 7.238, 15.474], [4.346, 4.303, 15.477], [4.299, 7.19, 15.473], [7.206, 7.22, 17.648], [7.216, 4.332, 17.649], [4.318, 7.21, 17.648], [4.328, 4.322, 17.649], [5.769, 5.771, 17.585], [5.768, 8.657, 17.608], [8.656, 5.77, 17.608], [8.657, 8.658, 17.585], [5.768, 5.77, 19.782], [5.768, 8.657, 19.782], [8.656, 5.77, 19.782], [8.656, 8.657, 19.782], [7.212, 4.326, 19.782], [7.212, 7.214, 19.782], [4.324, 4.326, 19.782], [4.324, 7.214, 19.782], [7.212, 7.214, 21.894], [7.212, 4.326, 21.894], [4.324, 7.214, 21.894], [4.324, 4.326, 21.894], [5.768, 5.77, 21.894], [5.768, 8.657, 21.894], [8.656, 5.77, 21.894], [8.656, 8.657, 21.894]]}, "structure_relaxed_by_DFT": {"cell_angstrom": [[5.775, 0.0, 0.0], [0.0, 5.775, 0.0], [0.0, 0.0, 27.394]], "elements": ["Ta", "Ta", "Ta", "Ta", "B", "B", "Ta", "Ta", "Ta", "Ta", "B", "B", "Ta", "Ta", "Ta", "Ta", "B", "B", "Ta", "Ta", "Ta", "Ta", "B", "B", "Ti", "Ti", "Ti", "Ti", "N", "N", "N", "N", "Ti", "Ti", "Ti", "Ti", "N", "N", "N", "N", "Ti", "Ti", "Ti", "Ti", "N", "N", "N", "N", "Ti", "Ti", "Ti", "Ti", "N", "N", "N", "N"], "positions_angstrom": [[4.829, 1.934, 5.5], [0.947, 3.842, 5.5], [1.934, 0.948, 5.5], [3.841, 4.83, 5.501], [2.888, 2.888, 6.632], [0.0, 0.001, 6.638], [1.92, 4.808, 7.89], [4.807, 3.856, 7.889], [3.855, 0.968, 7.889], [0.968, 1.92, 7.89], [0.0, 0.0, 9.082], [2.888, 2.888, 9.082], [4.812, 1.925, 10.307], [0.962, 3.851, 10.308], [1.924, 0.963, 10.308], [3.85, 4.813, 10.307], [2.887, 2.889, 11.467], [5.774, -0.001, 11.468], [1.9, 4.789, 12.791], [4.787, 3.876, 12.789], [3.874, 0.988, 12.786], [0.986, 1.903, 12.786], [5.775, 0.001, 13.185], [2.887, 2.888, 13.184], [5.776, 5.776, 15.241], [5.775, 8.662, 15.508], [8.664, 5.778, 15.509], [8.663, 8.664, 15.241], [7.234, 4.347, 15.528], [7.206, 7.234, 15.535], [4.346, 4.318, 15.532], [4.318, 7.206, 15.535], [7.216, 7.22, 17.642], [7.22, 4.333, 17.642], [4.328, 7.217, 17.642], [4.332, 4.329, 17.642], [5.774, 5.774, 17.644], [5.774, 8.662, 17.627], [8.661, 5.775, 17.627], [8.661, 8.662, 17.643], [5.773, 5.774, 19.801], [5.773, 8.662, 19.801], [8.66, 5.774, 19.801], [8.66, 8.662, 19.801], [7.217, 4.33, 19.801], [7.217, 7.218, 19.801], [4.329, 4.33, 19.801], [4.329, 7.218, 19.801], [7.217, 7.218, 21.914], [7.217, 4.33, 21.914], [4.329, 7.218, 21.914], [4.329, 4.33, 21.914], [5.773, 5.774, 21.914], [5.773, 8.662, 21.914], [8.66, 5.774, 21.914], [8.66, 8.662, 21.914]]}, "notes_on_the_results": {"warnings": ["To fit the cell, the film's area is reduced by over 5%. The metal's surface energy is that strained film's. The comparison with measurements used unstrained ones, so it doesn't test this one.", "The work to part, the contact angle and any cap on the work of adhesion are the strained film's too. A thick film or a drop would shed the strain, and its values would need a less strained cell."]}, "run_times": ["search of a film's placings with PET-MAD (56 atoms): 48 s on 16 vCPUs (AMD EPYC).", "r²SCAN+rVV10 relaxation of a slab, 5 runs (24 to 56 atoms): 34 to 153 s each on 16 vCPUs (AMD EPYC, Intel Xeon).", "r²SCAN+rVV10 relaxation of a metal's crystal and slab, 2 runs (16 atoms): 81 to 111 s each on 16 vCPUs (Intel Xeon)."]}